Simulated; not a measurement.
{"formula": "BaSnSi3O9", "space_group": "P-6c2", "property": "point defect", "of": {"defect": "Ba vacancy"}, "method": {"name": "DD-RSH-CAM supercell at one k-point, with the atoms held where r²SCAN left them after a search in PBEsol, and corrected for its size", "program": "VASP 6.6.1, with our DFT code for the band gap and the permittivities, and pydefect 0.10.1 for the correction", "known_error": "This sort of defect wasn't checked systematically, but donors' levels deeper than 0.1 eV were 0.4 eV from measured ones on average, and anion vacancies' 0.2 eV."}, "notes": ["Charges from +2 to −2 were calculated, in a supercell of 84 atoms whose images lie 9.9 Å apart. There, at one mean-value k-point, away from Γ, VASP relaxed nine defect structures with PBEsol, and then, with r²SCAN, the best at each charge that the defect held. A relaxation stops, often at its first step in the second functional, once it is predicted to gain under 4 meV more in the first or 8 meV in the second, and that gain is counted. One that runs out of steps may have up to 50 meV left. The size correction (after Kumagai and Oba) uses a static permittivity of 7.2 to 8.1 by axis.", "VASP then ran DD-RSH-CAM on three of the defect's structures and on the perfect cell, with the atoms held. Those are the states that were stable in r²SCAN or might become so, and the hybrid hasn't tested any other charge. The valence-band top is the perfect cell's highest level, moved by r²SCAN's step from its k-point to the true top, and the gap of 8.3 eV is DD-RSH-CAM's by our DFT code. These values leave out spin–orbit coupling, which hardly changes the ground state's gap. DD-RSH-CAM's share of exact exchange falls from 100% at short range to 36% at long range, which is the inverse of the crystal's electronic permittivity, and is half way between at 0.3 Å.", "At a charge of 0 or above, the vacancy's holes can bond the anions around it in many ways. So further starting structures brought those anions together, or moved one towards the empty site. The most promising new structures, if any, were also relaxed in r²SCAN, and count where it finds them clearly lower. A still lower one isn't ruled out.", "In our tests on nine oxides of Zn, Cd or main-group metals, DD-RSH-CAM's gap was always wider than the measured one, by 0.7 eV on average. So this gap may be too wide, and levels may lie nearer one edge or both than is given.", "The remaining notes are on the crystal's structure and ground state.", "The gap in r²SCAN is typically 20 to 30% too narrow, by our tests."], "caution": "Some of these results are doubtful; see the notes after them.", "structure": {"cell": {"a": 6.753, "c": 9.888}, "sites": [["Ba", "2a", 0, 0, 0], ["Sn", "2c", "1/3", "2/3", 0], ["Si", "6k", 0.4479, 0.0503, 0.25], ["O", "6k", 0.4173, 0.2774, 0.25], ["O", "12l", 0.0873, 0.41, 0.1144]], "relaxed_in": "r²SCAN", "starting_structure": "a measured one from the Crystallography Open Database"}, "values": {"host_band_gap_eV": 8.32, "stable_charges": [0, -1, -2], "further_charges_may_be_stable": true, "transition_levels": [{"charges": "0/-1", "above_valence_band_eV": null, "below_conduction_band_eV": null}, {"charges": "-1/-2", "above_valence_band_eV": 3.01, "below_conduction_band_eV": 5.31}]}, "ground_state": {"method": "r²SCAN", "program": "our DFT code", "energy_above_hull_meV_per_atom": 0, "magnetic_order": "none"}, "notes_on_the_results": {"notes": ["As the Fermi level rises through the gap, the defect's charge goes from 0 to −1, then −2. (0/−1) isn't settled: at a charge of 0, a further hole may well be held like the one before it, but this method can't show by how much. (−1/−2) lies 3.01 eV above the valence-band top and 5.31 eV below the conduction-band bottom. It isn't known whether the defect can turn positive.", "Counting from the valence-band top, the study from r²SCAN's energies, in HSE06's gap of 5.8 eV, has (0/−1) not settled; (−1/−2) at 2.01 eV. That puts (−1/−2) 3.79 eV below HSE06's conduction-band bottom. That study's energy at a charge of −1 isn't plain r²SCAN's, whose self-interaction tends to spread a carrier. The trapped hole's energy is taken from its orbital, as calculated in the same structure without that carrier.", "At a charge of −2, its 6 nearest O (at first 2.77 Å away) move about 0.1 Å outwards. At a charge of −1, with one unpaired electron and 84% of the atoms' spin on one O, its 6 nearest O (at first 2.77 Å away) move about 0.1 Å outwards.", "At a charge of −1, DD-RSH-CAM leaves a force of 1.5 eV/Å, net of any in the perfect cell, on an atom, so that state might gain up to some tenths of an eV by relaxing. With self-interaction taken out, the study in r²SCAN traps a hole 2.01 eV from the valence-band top, at a charge of −1. Methods can differ by half an eV or more on such a carrier, even on one structure."]}, "run_times": {"this_property": ["Our DFT code, r²SCAN DFPT permittivity and Born charges with their ground state (28 atoms, 48 k-points, further k-points of its own for the field's response): 22 s on 16 vCPUs (Intel Xeon).", "Our DFT code, RPA@r²SCAN dielectric matrix at one q-point with its ground state (28 atoms, 4 k-points, 1,629 empty bands, 150 eV screening cutoff): 53 s on 16 vCPUs (AMD EPYC).", "Our DFT code, DD-RSH-CAM single point (28 atoms, 18 k-points): 62 s on 16 vCPUs (AMD EPYC).", "Our DFT code, DD-RSH-CAM's screened stand-in single point with band energies (28 atoms, 18 k-points, bands at 1 k-point): 2.2 min on 16 vCPUs (Intel Xeon).", "Our DFT code, r²SCAN single point (28 atoms, 48 k-points): 6 s on 16 vCPUs (AMD EPYC).", "Our DFT code, HSE06 single point with band energies (28 atoms, 18 k-points, bands at 1 k-point): 85 s on 16 vCPUs (AMD EPYC).", "Our DFT code, r²SCAN single point with band energies (28 atoms, 75 k-points, bands at 4 k-points): 21 s on 4 vCPUs (AMD EPYC).", "Our DFT code, r²SCAN DFPT Γ-point phonons, permittivity and Born charges with their ground state (28 atoms, 48 k-points, further k-points of its own for the field's response): 3.0 min on 4 vCPUs (AMD EPYC 9R45).", "pydefect, finite-size charge corrections, 15 runs: 2 to 4 s each on 4 vCPUs, summing to 43 s.", "Its runs, timed or not, include those on the perfect crystal, and the semilocal search for the defect's structures."]}}